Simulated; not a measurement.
{"formula": "AgBSe2", "space_group": "C2/m", "property": "effective masses", "method": {"name": "r²SCAN+rVV10 without spin–orbit coupling or phonons, as the bare bands' conductivity masses, averaged over each edge's carriers at 300 K", "program": "The DFT code and BoltzTraP2 26.3.1", "known_error": "In our tests against HSE06 with spin–orbit coupling, r²SCAN's mean masses were 8% off for the electrons of 12 semiconductors and 13% off for the holes of nine, which were mostly too light."}, "notes": ["By the lengths of its bonds it only just counts as layered, so the mass within its layers needn't be that of separate sheets.", "A carrier's mass is the harmonic mean over directions.", "The distance to the next band is the least at one k-point, among the states within 0.1 eV of the edge.", "Coordinates of k are in the reciprocal axes of the conventional cell.", "The remaining notes are on the crystal's structure and ground state.", "r²SCAN+rVV10 puts Cu's and Ag's filled d levels too high, so such a compound's gap is typically 0.6 to 1.1 eV too narrow, and can close."], "caution": "The crystal's structure or ground state is in some doubt; see the notes after the results.", "values": {"electron_mass_mₑ": 0.39, "electron_masses_by_direction_mₑ": {"at 23° from c": 0.24, "along b": 0.35, "at 16° from [101]": 1.5}, "electron_mass_within_layers_mₑ": 0.31, "electron_density_of_states_mass_mₑ": 0.49, "effective_density_of_conduction_states_at_300_K_per_cm3": 8.5e+18, "conduction_bottom_at": "Γ", "distance_to_the_next_conduction_band_eV": 1.34, "hole_mass_mₑ": 0.69, "hole_masses_by_direction_mₑ": {"along b": 0.44, "at 14° from the normal to the ab plane": 0.62, "at 14° from a": 2.0}, "hole_mass_within_layers_mₑ": 0.7, "hole_density_of_states_mass_mₑ": 0.8, "effective_density_of_valence_states_at_300_K_per_cm3": 1.8e+19, "valence_top_at": "zone-boundary point k = (1, 0, −0.5)", "distance_to_the_next_valence_band_eV": 1.95}, "structure": {"cell": {"a": 11.867, "b": 8.044, "c": 4.133, "beta": 102.74}, "sites": [["Ag", "4e", 0.25, 0.25, 0], ["B", "4i", 0.0965, 0, 0.4394], ["Se", "4h", 0, 0.1937, 0.5], ["Se", "4i", 0.2532, 0, 0.3834]], "relaxed_in": "r²SCAN+rVV10", "starting_structure": "a calculated one from the Alexandria database"}, "ground_state": {"method": "r²SCAN+rVV10", "program": "dft", "energy_above_hull_meV_per_atom": 124, "magnetic_order": "none"}, "notes_on_the_results": {"notes": ["The remaining notes are on the crystal's structure and ground state.", "The crystal's relaxation began in space group P1 with 8 atoms in the primitive cell, and ended within 0.03 Å of the higher symmetry of space group C2/m.", "Another structure of this formula, one built by analogy with a form of CuBSe₂, in space group I-42d, lies 78 meV per atom below the crystal."]}, "run_times": {"this_property": ["r²SCAN+rVV10 single point with band energies, 5 runs (8 atoms, 54 k-points): from 14 s (bands at 320 k-points) to 25 s (bands at 146 k-points) on 16 vCPUs (AMD EPYC), summing to 88 s.", "BoltzTraP2, band interpolation and Boltzmann transport (8 atoms, 2 bands, 678 irreducible k-points): 8 s on 4 vCPUs (AMD EPYC).", "Together these used 24 vCPU-minutes."]}}